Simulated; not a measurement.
{"formula": "La4Bi2Te", "space_group": "I-42d", "property": "electric field gradients and quadrupole couplings", "method": {"name": "r²SCAN+rVV10", "program": "dft", "known_error": "In our tests on 74 crystals, 83 quadrupole couplings of various elements lay typically 10% from the measured ones, and within 25% four times in five, though small ones can be far off."}, "notes": ["The gradients are for atoms at rest. Vzz is the tensor's principal value of largest size. A coupling is the size of eQVzz/h, for the isotope's tabulated quadrupole moment Q (Stone, IAEA, INDC(NDS)-0833, 2021, and for Bi arXiv:2503.19488). The gradients are calculated with harder PAW data than usual, which can change the gradients at elements other than Bi by about a tenth.", "Spin–orbit coupling is left out, which can move the gradients at and beside Bi and Te. In our tests it moved some heavy elements' by next to nothing, and Bi's in Bi₂Se₃ by over half."], "caution": "Some of these results are doubtful; see the notes after them.", "values": {"sites": {"La": {"Vzz_1e21_V_per_m2": -4.57, "asymmetry": 0.82, "isotope": "139La", "quadrupole_coupling_size_MHz": 22.8, "highest_NQR_line_MHz": 4.53}, "Bi": {"Vzz_1e21_V_per_m2": 11.7, "asymmetry": 0.11, "Vzz_axis": "at right angles to c", "isotope": "209Bi", "quadrupole_coupling_size_MHz": 119, "highest_NQR_line_MHz": 19.9}, "Te": {"Vzz_1e21_V_per_m2": 9.07, "asymmetry": 0.0}}}, "structure": {"cell": {"a": 9.729, "c": 9.803}, "sites": [["La", "16e", 0.0729, 0.183, 0.3019], ["Bi", "8d", 0.3796, 0.25, 0.125], ["Te", "4a", 0, 0, 0]], "relaxed_in": "r²SCAN+rVV10", "starting_structure": "a calculated one from the Alexandria database"}, "ground_state": {"method": "r²SCAN+rVV10", "program": "dft", "energy_above_hull_meV_per_atom": 47, "magnetic_order": "none"}, "notes_on_the_results": {"notes": ["Among the atoms of Bi, Vzz lies along 2 different directions.", "By Löwdin's projections, Bi's p orbital along the axis of Vzz holds 1.24 electrons, and the two across it 1.24 each on average. These counts move charge from anions to cations, so they compare only between sites with like neighbours, and to about 0.03 electron. In our tests an imbalance of under 0.2 electron followed the gradient poorly.", "At La and Te, a coarser mesh of k-points may change the gradient by up to a quarter, or by 0.04 × 10²¹ V/m² where it is small.", "Where the asymmetry is near 1, Vzz's sign and axis say little."]}, "run_times": {"this_property": ["r²SCAN+rVV10 single point with electric field gradients, 2 runs (14 atoms, 800 eV cutoff): 47 s (192 k-points) and 84 s (8×8×8 k-mesh) on 16 vCPUs (AMD EPYC).", "r²SCAN+rVV10 single point (14 atoms, 192 k-points): 27 s on 16 vCPUs (AMD EPYC).", "Together these used 42 vCPU-minutes."]}}